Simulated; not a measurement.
{"formula": "Cu2HgGeSe2S2", "space_group": "C2", "property": "effective masses", "method": {"name": "r²SCAN without spin–orbit coupling or phonons, as the bare bands' conductivity masses, averaged over each edge's carriers at 300 K", "program": "The DFT code and BoltzTraP2 26.3.1", "known_error": "Our tests don't cover masses that fail their checks, or that are from a gap under 0.1 eV."}, "notes": ["Carrier masses, by BoltzTraP2 on the DFT code's bands in r²SCAN without spin–orbit coupling, whose gap is 0.06 eV. They are averaged over the carriers in all of a band edge's valleys at 300 K, with one relaxation time. The figures in these notes are only a guide, and aren't given as values.", "The remaining notes are on the crystal's structure and ground state.", "The ground state's two gaps alone don't show whether spin–orbit coupling has inverted the bands.", "r²SCAN puts Cu's and Ag's filled d levels too high, so such a compound's gap is typically 0.6 to 1.1 eV too narrow, and can close."], "caution": "Some of these results are doubtful; see the notes after them.", "values": {"electron_mass_mₑ": null, "hole_mass_mₑ": null}, "structure": {"cell": {"a": 12.109, "b": 5.641, "c": 5.655, "beta": 117.1}, "sites": [["Cu", "4c", 0.2503, 0, 0.28], ["Hg", "2a", 0, 0.5022, 0], ["Ge", "2b", 0, 0.0176, 0.5], ["Se", "4c", 0.1397, 0.7804, 0.8653], ["S", "4c", 0.1323, 0.234, 0.4038]], "relaxed_in": "r²SCAN", "starting_structure": "a calculated one from the Open Quantum Materials Database"}, "ground_state": {"method": "r²SCAN", "program": "dft", "energy_above_hull_meV_per_atom": 19, "magnetic_order": "none"}, "notes_on_the_results": {"notes": ["Electrons, whose edge lies at Γ: 0.045 mₑ at 30° from the normal to the ab plane, 0.055 along b and 0.058 at 30° from a, with a harmonic mean of 0.052. Their density-of-states mass, with all bands and valleys, is 0.044 mₑ. At the edge's own wavevector, the next band lies 2.15 eV higher. Among the states within 0.1 eV of the edge, that vertical distance falls to about 2.06 eV.", "Holes, whose edge lies at Γ: 0.38 mₑ at 19° from the normal to the ab plane, 0.75 along b and 1.93 at 19° from a, with a harmonic mean of 0.67. Their density-of-states mass, with all bands and valleys, is 1.04 mₑ. At the edge's own wavevector, the next band lies 0.06 eV lower. Among the states within 0.1 eV of the edge, that vertical distance falls to about 0.01 eV.", "With a gap under 0.1 eV the masses are unsure, since a slight error in the levels could close it, or change a light mass greatly.", "A check of the slopes at some points suggests that the interpolation makes the holes about 10% too heavy."]}, "run_times": {"this_property": ["r²SCAN single point with band energies, 5 runs (8 atoms, 245 k-points): from 11 s (bands at 95 k-points) to 46 s (bands at 285 k-points) on 16 vCPUs (AMD EPYC), summing to 2.1 min.", "BoltzTraP2, band interpolation and Boltzmann transport (8 atoms, 4 bands, 617 irreducible k-points): 8 s on 4 vCPUs (Intel Xeon).", "Together these used 34 vCPU-minutes."]}}